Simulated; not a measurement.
{"formula": "Zr2Nb", "space_group": "P4/nmm", "property": "electric field gradients and quadrupole couplings", "method": {"name": "r²SCAN", "program": "dft", "known_error": "In our tests on 74 crystals, 83 quadrupole couplings of various elements lay typically 10% from the measured ones, and within 25% four times in five, though small ones can be far off."}, "notes": ["The gradients are for atoms at rest. Vzz is the tensor's principal value of largest size. A coupling is the size of eQVzz/h, for the isotope's tabulated quadrupole moment Q (Stone, IAEA, INDC(NDS)-0833, 2021). A site's number counts its element's sites in the structure's order."], "caution": "Some of these results are doubtful; see the notes after them.", "values": {"sites": {"Zr1": {"Vzz_1e21_V_per_m2": 1.34, "asymmetry": 0.0, "isotope": "91Zr", "quadrupole_coupling_size_MHz": 5.71, "highest_NQR_line_MHz": 1.71}, "Zr2": {"Vzz_1e21_V_per_m2": -1.98, "asymmetry": 0.0, "isotope": "91Zr", "quadrupole_coupling_size_MHz": 8.41, "highest_NQR_line_MHz": 2.52}, "Nb": {"Vzz_1e21_V_per_m2": 5.79, "asymmetry": 0.0, "Vzz_axis": "along c", "isotope": "93Nb", "quadrupole_coupling_size_MHz": 44.8, "highest_NQR_line_MHz": 7.47}}}, "structure": {"origin_choice": 2, "cell": {"a": 3.349, "c": 11.507}, "sites": [["Zr", "2c", 0.25, 0.25, 0.0915], ["Zr", "2c", 0.25, 0.25, 0.7238], ["Nb", "2c", 0.25, 0.25, 0.4371]], "relaxed_in": "r²SCAN", "starting_structure": "a calculated one from the Alexandria database"}, "ground_state": {"method": "r²SCAN", "program": "dft", "energy_above_hull_meV_per_atom": 65, "magnetic_order": "none"}, "notes_on_the_results": {"notes": ["By Löwdin's projections, Nb's d orbitals hold 4.43 electrons, and dxy + dx²−y² − (dxz + dyz)/2 − dz² is +0.05, with z along the axis of Vzz. These counts move charge from anions to cations, so they compare only between sites with like neighbours, and to about 0.03 electron. A positive imbalance makes Vzz more positive, but uneven p orbitals, which aren't counted, often outweigh it.", "At Zr1 and Zr2, a coarser mesh of k-points may change the gradient by up to a quarter, or by 0.04 × 10²¹ V/m² where it is small."]}, "run_times": {"this_property": ["r²SCAN single point with electric field gradients (6 atoms, 2,890 k-points): 7 s on 16 vCPUs (AMD EPYC).", "r²SCAN single point with electric field gradients (6 atoms, 1,452 k-points): 20 s on 4 vCPUs (Intel Xeon).", "r²SCAN single point (6 atoms, 726 k-points): 18 s on 4 vCPUs (Intel Xeon).", "Together these used 4.4 vCPU-minutes."]}}